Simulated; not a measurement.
{"formula": "MgFeGa4O8", "space_group": "Cm", "property": "a calculation that gave no result", "of": {"calculation": "piezoelectricity"}, "method": {"name": "piezoelectricity, for the crystal as relaxed in r²SCAN+U (U = 2.5 eV on Fe)", "program": "dft"}, "notes": ["Perturbation theory here doesn't take r²SCAN+U with spin. So this calculation moves atoms for the vibrations and the Born charges, and takes the electronic permittivity from HSE06, or failing that from PBEsol. It also repeats the whole in PBEsol, for comparison.", "The remaining notes are on the crystal's structure and ground state.", "In our tests on oxides, the gap in r²SCAN with a U missed measured ones by 0.5 eV on average, and was about as often too wide as too narrow.", "r²SCAN+U can choose the wrong magnetic order, or give one to a crystal that really has none.", "With a U, an order of the d orbitals can distort a crystal far more than it really does."], "structure": {"cell": {"a": 10.239, "b": 5.908, "c": 5.887, "beta": 124.94}, "sites": [["Mg", "2a", 0, 0, 0], ["Fe", "2a", 0.377, 0, 0.1314], ["Ga", "2a", 0.3757, 0, 0.6394], ["Ga", "2a", 0.7585, 0, 0.2763], ["Ga", "4b", 0.1313, 0.2439, 0.6383], ["O", "2a", 0.1277, 0, 0.8536], ["O", "2a", 0.1382, 0, 0.4096], ["O", "2a", 0.6228, 0, 0.8728], ["O", "2a", 0.6301, 0, 0.4102], ["O", "4b", 0.3627, 0.2349, 0.8576], ["O", "4b", 0.3898, 0.2407, 0.407]], "relaxed_in": "r²SCAN+U (U = 2.5 eV on Fe)", "starting_structure": "a calculated one from the Alexandria database"}, "ground_state": {"method": "r²SCAN+U", "program": "dft", "energy_above_hull_meV_per_atom": 46, "magnetic_order": "antiferromagnetic"}, "notes_on_the_results": {"notes": ["Under a small strain the magnetic atoms' orbitals changed their filling, so the response couldn't be followed.", "The remaining notes are on the crystal's structure and ground state.", "The crystal's structure is within 0.1 Å of space group R3m.", "The crystal's relaxation began in space group R3m with 14 atoms in the primitive cell, and didn't keep that symmetry."]}, "run_times": {"this_calculation": ["r²SCAN+U finite-difference Γ-point phonons with their ground state (28 atoms, 160 k-points, spin-polarised): 39 min on 16 vCPUs (AMD EPYC).", "r²SCAN+U single point with Berry-phase polarisation, 57 runs (28 atoms, spin-polarised): from 36 s to 10 min (both of those: 7×7×7 k-mesh) on 16 vCPUs, summing to 3.7 h.", "HSE06 single point (28 atoms, 30 k-points, spin-polarised): 8.7 min on 16 vCPUs (AMD EPYC).", "HSE06 DFPT permittivity and Born charges with their ground state (28 atoms, 30 k-points, spin-polarised): 57 min on 32 vCPUs (Intel Xeon).", "Together these used 102 vCPU-hours."]}}